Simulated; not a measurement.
{"formula": "Rb2ZrF6", "space_group": "P-3m1", "property": "relaxed structure and ground state", "method": {"name": "LAK", "program": "VASP 6.6.1", "in_general": "The crystal is relaxed with density functional theory in VASP, a plane-wave PAW code, using LAK, a meta-GGA functional, with spin. DFT starts from a learned potential's guess (PET-MAD or PET-OMat) where that lies near the starting structure, and from the starting structure too where the guess goes far. A few collinear magnetic orders are tried wherever a moment survives, and the relaxation keeps the starting symmetry unless such an order lowers it. All this is at 0 K, for perfectly ordered crystals, without zero-point energy, spin–orbit coupling, a Hubbard U or long-range dispersion forces. VASP gives the energies, forces and stresses, and our own optimiser moves the atoms and the cell, with the stress corrected for the finite cutoff."}, "structure": {"cell": {"a": 6.082, "c": 4.715}, "sites": [["Rb", "2d", "1/3", "2/3", 0.301], ["Zr", "1a", 0, 0, 0], ["F", "6i", 0.1613, 0.8387, 0.7657]], "relaxed_in": "LAK", "starting_structure": "a measured one from the Crystallography Open Database", "before_relaxation": {"space_group": "P-3m1", "cell": {"a": 6.16, "c": 4.82}, "sites": [["Rb", "2d", "1/3", "2/3", 0.309], ["Zr", "1a", 0, 0, 0], ["F", "6i", 0.167, 0.833, 0.794]]}}, "values": {"volume_Å3_per_atom": 16.78, "density_g_per_cm3": 4.14, "formation_energy_eV_per_atom": -3.769, "band_gap_eV": 7.44, "least_direct_gap_eV": 7.45, "magnetic_order": "none"}, "measured": ["Measured at an unlisted temperature: a = 6.160 Å and c = 4.820 Å (Bode and Teufer, Zeitschrift für anorganische und allgemeine Chemie 283, 18, 1956; COD 1534286). The relaxed volume is 4.6% smaller. In the measured cell, the relaxed fractional coordinates put every atom within 0.15 Å of its measured place."], "notes_on_the_results": {"notes": ["Relaxed Rb₂ZrF₆: space group P-3m1, 9 atoms in the primitive cell, 16.78 Å³ per atom, 4.14 g/cm³", "Neighbours: Rb has 12 F (3 at 2.84, 6 at 3.06 and 3 at 3.11 Å) [RbF₁₂ anticuboctahedron]. Zr has 6 F at 2.03 Å [ZrF₆ octahedron, angles 87 to 93°]. F has 1 Zr at 2.03 Å and 4 Rb (1 at 2.84, 2 at 3.06 and 1 at 3.11 Å). The shortest Rb–Zr distance is 3.79 Å and Rb–Rb 3.98 Å.", "Formation energy: −3.769 eV per atom, from bcc Rb (space group Im-3m), hcp Zr (space group P6_3/mmc) and F₂ molecules.", "Magnetism: no moments survive from a start with parallel spins.", "Band gap (LAK): 7.44 eV, indirect, from a point near k = (0, 0.27, 0.33) to Γ. The least direct gap is 7.45 eV, at Γ. Here k is in the reciprocal axes of the conventional cell."]}, "run_times": {"this_calculation": ["VASP, LAK single point, 2 runs (9 atoms): 89 s (36 k-points, spin-polarised, light settings) and 3.9 min (175 k-points) on 4 vCPUs (Intel Xeon).", "The learned potential PET-OMat, finite-difference Hessian to precondition DFT's relaxation, 2 runs (9 atoms): 8 to 11 s each on 4 vCPUs (AMD EPYC).", "VASP, LAK relaxation (9 atoms, 36 k-points, 3 steps): 3.1 min on 4 vCPUs (Intel Xeon).", "VASP, LAK relaxation (9 atoms, 175 k-points, 3 steps): 2.9 min on 16 vCPUs (Intel Xeon).", "VASP, LAK single point with band energies (9 atoms, 80 k-points, bands at 84 k-points): 7.2 min on 4 vCPUs (Intel Xeon).", "Together these used 1.8 vCPU-hours."]}}